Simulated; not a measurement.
{"formula": "BaFeF5", "space_group": "C2/c", "property": "refractive index and optical absorption", "method": {"name": "r²SCAN+U by independent particles, moved to HSE06's gap, without excitons, local fields, phonons or spin–orbit coupling", "program": "dft", "known_error": "We have no test on magnets, and in our tests on 54 other crystals with direct gaps over 1.2 eV, it missed the refractive index measured below the gap by 3% on average."}, "notes": ["In a magnet one shift for all transitions is crude, and those within an ion's own shell, which colour many such crystals, are missing.", "The onsets share the error of HSE06's gap. In our tests on 44 magnetic insulators of 3d metals, HSE06 missed the measured gap, mostly an edge of absorption, by 0.7 eV on average, and was usually too wide.", "The remaining notes are on the crystal's structure and ground state.", "In our tests on five chlorides and bromides, the gap in r²SCAN with a U was up to 1.5 eV too narrow. We have tested no fluoride, whose gap may be several eV too narrow.", "r²SCAN+U can choose the wrong magnetic order, or give one to a crystal that really has none."], "caution": "Some of these results are doubtful; see the notes after them.", "structure": {"cell": {"a": 7.471, "b": 7.443, "c": 7.622, "beta": 93.32}, "sites": [["Ba", "4e", 0, 0.4575, 0.25], ["Fe", "4a", 0, 0, 0], ["F", "4e", 0, 0.0834, 0.25], ["F", "8f", 0.0573, 0.2423, 0.5641], ["F", "8f", 0.2514, 0.0515, 0.9976]], "relaxed_in": "r²SCAN+U (U = 2.5 eV on Fe)", "starting_structure": "a calculated one from the Alexandria database"}, "values": {"refractive_index_at_long_wavelengths": 1.55, "electronic_permittivity": 2.39, "refractive_index_at_589_nm": 1.56, "refractive_index_at_589_nm_by_polarisation": {"at 6° from c": 1.55, "nearly perpendicular to the bc plane": 1.56, "along b": 1.57}, "birefringence_at_long_wavelengths": 0.016, "birefringence_at_589_nm": 0.019, "abbe_number": 50, "onset_of_direct_absorption_at_1_per_μm_eV": 4.99, "onset_above_band_gap_eV": 0.06, "onset_of_direct_absorption_at_10_per_μm_eV": 5.96, "direct_absorption_at_589_nm_per_μm": 0, "efficiency_of_an_ideal_solar_cell_0.5_μm_thick_by_direct_absorption_percent": 0.0}, "ground_state": {"method": "r²SCAN+U", "program": "dft", "energy_above_hull_meV_per_atom": 36, "magnetic_order": "antiferromagnetic"}, "notes_on_the_results": {"notes": ["Every transition is moved up by 1.33 eV, which makes the least direct gap 4.93 eV, as in HSE06. That is also its band gap, to within 0.02 eV.", "The transition across r²SCAN+U's least direct gap is forbidden or nearly so: its Kane energy 2|p|²/m is under 0.01 eV. No transition at that point up to 3.0 eV higher has a mean Kane energy of 1 eV.", "Some polarisation reaches 1 per μm at 4.97 eV, but from 5.28 to 5.67 eV none does, and only at 5.71 eV do they all. The first polarisation lies at 19° from a and the last along b, 90° apart. In between, the strongest absorption falls back to 0.00 per μm, at 5.42 eV.", "Up to 12 eV, the mean ε₂, smoothed by 0.1 eV, has 5 peaks, of which the lowest in energy and the most prominent are 1.6 at 6.6 eV, 1.2 at 7.3 eV, 1.4 at 8.6 eV and 0.89 at 9.3 eV.", "A weaker band lies below the main absorption, and the onset at 1 per μm may be either's.", "The remaining notes are on the crystal's structure and ground state.", "The crystal lies 36 meV per atom above another structure of this formula, a measured one (COD 1000122) in space group P2_1/c."]}, "run_times": {"this_property": ["HSE06 single point with band energies (28 atoms, 16 k-points, bands at 4 k-points, spin-polarised): 53 s on 16 vCPUs (AMD EPYC).", "r²SCAN+U single point with independent-particle optics (28 atoms, 96 k-points, 48-point k-mesh for the optics, 251 bands, k·p interpolation between the k-points, spin-polarised): 1.8 min on 16 vCPUs (AMD EPYC).", "r²SCAN+U single point with independent-particle optics (28 atoms, 96 k-points, 1 k-point for the optics, 90 empty bands, spin-polarised): 50 s on 16 vCPUs (AMD EPYC).", "Together these used 55 vCPU-minutes."]}}